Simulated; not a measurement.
{"series": "Ions by the loss of OMe from GaMe₃₋ₙ(OMe)ₙ, in the gas", "what_changes": "the number of Me ligands that OMe replaces, n", "about": "These values are gathered from the members' own records, and the series may have further members that aren't given here. A pair of members is compared in the methods that have both. The methods disagree on it if two put it in opposite orders, each by more than any stated margin, and it's otherwise too close to tell if one is within that margin. Signs are counted likewise. A percentage is null where the mean size is within the margin. Agreement between methods doesn't show that they're right.", "quantities": [{"quantity": "the threshold at 0 K of dissociative attachment, with the electron on what is lost, in eV", "methods_and_checks": ["A threshold is the least energy that an electron has to bring for the parts at rest, with no barrier or resonance calculated, and a negative one means that the step gives out energy. Single points in PySCF, in a triple-zeta basis with diffuse functions (quadruple zeta for CCSD(T)), on ωB97X-D3(BJ) structures, with a shared spin–orbit shift and, unless the value is vertical, zero-point energy. A member may never have been made. Each ion has the lowest form that any start reached. Other isomers weren't searched for, and may lie lower. Thresholds of attachment aren't checked against measurements."], "members": [{"member": "e⁻ + GaMe2(OMe) → GaMe2 + OCH3⁻", "ωB97M-V": 2.56, "PBE0-D3(BJ)": 2.48, "r²SCAN-D4": 2.46, "B2GP-PLYP-D3(BJ)": 2.62, "CCSD(T)": 2.68}, {"member": "e⁻ + GaMe(OMe)2 → GaMe(OMe) + OCH3⁻", "ωB97M-V": 2.34, "PBE0-D3(BJ)": 2.26, "r²SCAN-D4": 2.21, "B2GP-PLYP-D3(BJ)": 2.4, "CCSD(T)": 2.47}, {"member": "e⁻ + Ga(OMe)3 → Ga(OMe)2 + OCH3⁻", "ωB97M-V": 2.18, "PBE0-D3(BJ)": 2.08, "r²SCAN-D4": 2.01, "B2GP-PLYP-D3(BJ)": 2.26, "CCSD(T)": 2.35}], "agreement": {"margin": 0.05, "all methods": {"on_each_member's_sign": {"agree": 3, "disagree": 0}, "on_each_pair's_order": {"agree": 3, "disagree": 0}}, "PBE0-D3(BJ) against ωB97M-V": {"on_each_member's_sign": {"agree": 3, "disagree": 0}, "on_each_pair's_order": {"agree": 3, "disagree": 0}, "mean_difference": -0.0867, "mean_absolute_difference_as_percent_of_the_mean_size": 3.7, "mean_absolute_difference_in_changes_between_members_as_percent_of_their_mean_size": 5.3}, "r²SCAN-D4 against ωB97M-V": {"on_each_member's_sign": {"agree": 3, "disagree": 0}, "on_each_pair's_order": {"agree": 3, "disagree": 0}, "mean_difference": -0.133, "mean_absolute_difference_as_percent_of_the_mean_size": 5.6, "mean_absolute_difference_in_changes_between_members_as_percent_of_their_mean_size": 18.4}, "B2GP-PLYP-D3(BJ) against ωB97M-V": {"on_each_member's_sign": {"agree": 3, "disagree": 0}, "on_each_pair's_order": {"agree": 3, "disagree": 0}, "mean_difference": 0.0667, "mean_absolute_difference_as_percent_of_the_mean_size": 2.8, "mean_absolute_difference_in_changes_between_members_as_percent_of_their_mean_size": 5.3}, "CCSD(T) against ωB97M-V": {"on_each_member's_sign": {"agree": 3, "disagree": 0}, "on_each_pair's_order": {"agree": 3, "disagree": 0}, "mean_difference": 0.14, "mean_absolute_difference_as_percent_of_the_mean_size": 5.9, "mean_absolute_difference_in_changes_between_members_as_percent_of_their_mean_size": 13.2}}}, {"quantity": "the threshold at 0 K of dissociative ionisation, in eV", "methods_and_checks": ["A threshold is the least energy that an electron has to bring for the parts at rest, with no barrier or resonance calculated, and a negative one means that the step gives out energy. Single points in PySCF, in a triple-zeta basis with diffuse functions (quadruple zeta for CCSD(T)), on ωB97X-D3(BJ) structures, with a shared spin–orbit shift and, unless the value is vertical, zero-point energy. A member may never have been made. Each ion has the lowest form that any start reached. Other isomers weren't searched for, and may lie lower. The check that follows covers only the members that are marked as within it. On 16 measured thresholds of dissociative ionisation (of halomethanes, three hydrides and three carbonyls), ωB97M-V is off by a mean of 0.25 eV (2.1%), which passes the limit of 3% that was set beforehand, as do its trends."], "members": [{"member": "e⁻ + GaMe2(OMe) → GaMe2⁺ + OCH3 + 2 e⁻", "ωB97M-V": 9.91, "PBE0-D3(BJ)": 9.77, "r²SCAN-D4": 9.86, "B2GP-PLYP-D3(BJ)": 10.0, "CCSD(T)": 10.17}, {"member": "e⁻ + GaMe(OMe)2 → GaMe(OMe)⁺ + OCH3 + 2 e⁻", "ωB97M-V": 10.36, "PBE0-D3(BJ)": 10.23, "r²SCAN-D4": 10.29, "B2GP-PLYP-D3(BJ)": 10.42, "CCSD(T)": 10.6}, {"member": "e⁻ + Ga(OMe)3 → Ga(OMe)2⁺ + OCH3 + 2 e⁻", "ωB97M-V": 11.04, "PBE0-D3(BJ)": 10.89, "r²SCAN-D4": 10.92, "B2GP-PLYP-D3(BJ)": 11.06, "CCSD(T)": 11.24}], "agreement": {"margin": 0.05, "all methods": {"on_each_member's_sign": {"agree": 3, "disagree": 0}, "on_each_pair's_order": {"agree": 3, "disagree": 0}}, "PBE0-D3(BJ) against ωB97M-V": {"on_each_member's_sign": {"agree": 3, "disagree": 0}, "on_each_pair's_order": {"agree": 3, "disagree": 0}, "mean_difference": -0.14, "mean_absolute_difference_as_percent_of_the_mean_size": 1.3, "mean_absolute_difference_in_changes_between_members_as_percent_of_their_mean_size": 1.8}, "r²SCAN-D4 against ωB97M-V": {"on_each_member's_sign": {"agree": 3, "disagree": 0}, "on_each_pair's_order": {"agree": 3, "disagree": 0}, "mean_difference": -0.08, "mean_absolute_difference_as_percent_of_the_mean_size": 0.8, "mean_absolute_difference_in_changes_between_members_as_percent_of_their_mean_size": 6.2}, "B2GP-PLYP-D3(BJ) against ωB97M-V": {"on_each_member's_sign": {"agree": 3, "disagree": 0}, "on_each_pair's_order": {"agree": 3, "disagree": 0}, "mean_difference": 0.0567, "mean_absolute_difference_as_percent_of_the_mean_size": 0.5, "mean_absolute_difference_in_changes_between_members_as_percent_of_their_mean_size": 6.2}, "CCSD(T) against ωB97M-V": {"on_each_member's_sign": {"agree": 3, "disagree": 0}, "on_each_pair's_order": {"agree": 3, "disagree": 0}, "mean_difference": 0.233, "mean_absolute_difference_as_percent_of_the_mean_size": 2.2, "mean_absolute_difference_in_changes_between_members_as_percent_of_their_mean_size": 5.3}}}, {"quantity": "the threshold at 0 K of dissociative attachment, with the electron on what remains, in eV", "methods_and_checks": ["A threshold is the least energy that an electron has to bring for the parts at rest, with no barrier or resonance calculated, and a negative one means that the step gives out energy. Single points in PySCF, in a triple-zeta basis with diffuse functions (quadruple zeta for CCSD(T)), on ωB97X-D3(BJ) structures, with a shared spin–orbit shift and, unless the value is vertical, zero-point energy. A member may never have been made. Each ion has the lowest form that any start reached. Other isomers weren't searched for, and may lie lower. Thresholds of attachment aren't checked against measurements."], "members": [{"member": "e⁻ + GaMe2(OMe) → GaMe2⁻ + OCH3", "ωB97M-V": 3.04, "PBE0-D3(BJ)": 2.97, "r²SCAN-D4": 2.97, "B2GP-PLYP-D3(BJ)": 3.19, "CCSD(T)": 3.17}, {"member": "e⁻ + GaMe(OMe)2 → GaMe(OMe)⁻ + OCH3", "ωB97M-V": 2.33, "PBE0-D3(BJ)": 2.28, "r²SCAN-D4": 2.26, "B2GP-PLYP-D3(BJ)": 2.52, "CCSD(T)": 2.52}, {"member": "e⁻ + Ga(OMe)3 → Ga(OMe)2⁻ + OCH3", "ωB97M-V": 1.38, "PBE0-D3(BJ)": 1.34, "r²SCAN-D4": 1.31, "B2GP-PLYP-D3(BJ)": 1.62, "CCSD(T)": 1.65}], "agreement": {"margin": 0.05, "all methods": {"on_each_member's_sign": {"agree": 3, "disagree": 0}, "on_each_pair's_order": {"agree": 3, "disagree": 0}}, "PBE0-D3(BJ) against ωB97M-V": {"on_each_member's_sign": {"agree": 3, "disagree": 0}, "on_each_pair's_order": {"agree": 3, "disagree": 0}, "mean_difference": -0.0533, "mean_absolute_difference_as_percent_of_the_mean_size": 2.4, "mean_absolute_difference_in_changes_between_members_as_percent_of_their_mean_size": 1.8}, "r²SCAN-D4 against ωB97M-V": {"on_each_member's_sign": {"agree": 3, "disagree": 0}, "on_each_pair's_order": {"agree": 3, "disagree": 0}, "mean_difference": -0.07, "mean_absolute_difference_as_percent_of_the_mean_size": 3.1, "mean_absolute_difference_in_changes_between_members_as_percent_of_their_mean_size": 0.0}, "B2GP-PLYP-D3(BJ) against ωB97M-V": {"on_each_member's_sign": {"agree": 3, "disagree": 0}, "on_each_pair's_order": {"agree": 3, "disagree": 0}, "mean_difference": 0.193, "mean_absolute_difference_as_percent_of_the_mean_size": 8.6, "mean_absolute_difference_in_changes_between_members_as_percent_of_their_mean_size": 5.4}, "CCSD(T) against ωB97M-V": {"on_each_member's_sign": {"agree": 3, "disagree": 0}, "on_each_pair's_order": {"agree": 3, "disagree": 0}, "mean_difference": 0.197, "mean_absolute_difference_as_percent_of_the_mean_size": 8.7, "mean_absolute_difference_in_changes_between_members_as_percent_of_their_mean_size": 8.4}}}]}